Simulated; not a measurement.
{"material": "amorphous Ge₂₅Si₁₃Te₅₂Se₁₀", "family": "selector and phase-change alloys", "design": {"base": "Te", "second": "Se", "second_percent": 10, "third": "Si", "third_percent": 13, "fourth": "Ge", "fourth_percent": 25}, "nominal_atomic_percent": {"Ge": 25.0, "Se": 10.0, "Si": 13.0, "Te": 52.0}, "method": "One cell of this glass, which learned potentials quenched from the melt and DFT then relaxed. One cell's values scatter about the glass's. The melts were cooled under a load, which was chosen to bring six trial glasses near their measured densities. So fast a quench leaves more disorder than a real glass has, and the composition may really crystallise or unmix. VASP then calculated the cells in r²SCAN+rVV10 at one k-point, without spin. A cell counts as relaxed if no force is over 0.15 eV/Å. A learned potential proposes how the ions follow a strain or a field, and directions in which it slides are pinned. That can leave one cell's modulus a fifth too high. The moduli are Voigt's averages, an upper bound. Neighbours are counted within 0.4 Å of the sum of their covalent radii but not across four-membered rings, and their means are over the atoms. The mean bond length averages each kind of bond's median. The formation energy is from the elements' crystals and molecules, whose runs had their own cutoff and k-meshes, with no correction. The electrons' responses are plain r²SCAN's. The spectrum is of independent electrons on a finer mesh, with the empty bands raised by HSE06's shift. Tauc's line is fitted where α is 100,000 to 400,000 per cm. The index is at 1550 nm, from that spectrum alone. The index leaves out the defects' absorption, below the Tauc gap or under 0.25 eV in r²SCAN. A nearly gapless cell's index can be a fifth from the others'.", "check_against_measurements": {"summary": "Against measurements on chalcogenide films and glasses, this method's mean error, and its root-mean-square error in a change, were: density 3% low and 4% (32 cases, and 1 with no value); Young's modulus 14% low and 20% (32 cases); index 7% high and 11% (18 cases); dielectric constant κ 4% high and 24% (8 cases, and 2 with no value); Tauc gap 22% low and 29% (27 cases). Over amorphous materials of all sorts, they were 1% high and 2% for 50 bond lengths, and 1% high and 13% for 53 coordination numbers. Between like materials the Tauc gap did no better than predicting no change. There were too few cases to judge dielectric constant κ. No formation energy or thermal conductivity was compared.", "properties": {"density": {"bar": "met", "least_change_taken_as_resolved": "10%"}, "Young's modulus": {"bar": "missed, with an error in a change of 20%, against a bar of 13% and 44% for predicting no change", "least_change_taken_as_resolved": "22%"}, "refractive index": {"bar": "missed, with an error in a change of 11%, against a bar of 3.5% and 22% for predicting no change", "least_change_taken_as_resolved": "13%"}, "mean bond length": {"bar": "missed, with an error in a change of 2.7% among films, against a bar of 2% and 22% for predicting no change", "least_change_taken_as_resolved": "4%"}, "mean coordination number": {"bar": "missed, with an error in a change of 13% (15% among films), against a bar of 10% and 69% for predicting no change", "least_change_taken_as_resolved": "17%"}}, "failed": {"Tauc gap, between like materials": "an error in a change of 29%, against a bar of 9% and 24% for predicting no change"}}, "atoms_in_the_cell": {"Ge": 25, "Se": 10, "Si": 13, "Te": 52}, "density_g_per_cm3": 4.819, "youngs_modulus_gpa": 21.545, "mean_coordination": 2.72, "mean_bond_length_angstrom": 2.602, "formation_energy_ev_per_atom": -0.001, "static_dielectric_constant": 18.231, "refractive_index": 3.744, "tauc_gap_ev": 0.704, "bulk_modulus_gpa": 16.178, "shear_modulus_gpa": 8.429, "electronic_dielectric_constant": 11.285, "hse06_gap_between_levels_at_gamma_ev": 0.817, "failures": [], "structure_from_the_learned_potential": {"cubic_cell_side_angstrom": 14.814, "positions_angstrom": {"Ge": [[1.345, 1.172, 5.234], [14.138, 4.618, 8.934], [7.567, 5.508, 0.06], [0.364, 0.965, 8.822], [12.996, 2.266, 3.077], [12.381, 7.612, 10.982], [4.227, 14.593, 9.037], [3.646, 11.852, 11.595], [0.423, 4.448, 12.884], [6.529, 6.119, 11.329], [10.805, 9.078, 2.984], [1.632, 11.496, 4.585], [3.602, 11.883, 0.924], [12.07, 11.083, 14.189], [1.095, 4.511, 1.249], [9.067, 4.838, 6.872], [9.665, 10.592, 13.882], [2.683, 13.718, 4.928], [3.564, 13.75, 13.11], [11.343, 11.476, 6.789], [2.333, 0.678, 1.521], [0.968, 8.196, 3.016], [14.4, 1.471, 14.697], [1.643, 4.422, 3.639], [0.504, 0.122, 11.195]], "Se": [[13.658, 3.681, 0.939], [6.096, 10.194, 0.245], [14.067, 9.795, 14.329], [8.216, 0.726, 2.893], [6.8, 8.72, 11.611], [13.411, 2.484, 8.199], [10.555, 13.105, 5.218], [10.906, 14.407, 8.858], [10.208, 8.492, 11.339], [9.798, 3.803, 2.318]], "Si": [[7.496, 8.056, 4.717], [13.593, 7.67, 0.203], [7.36, 8.93, 1.649], [12.472, 11.42, 10.41], [10.257, 10.522, 10.282], [8.723, 2.14, 1.155], [12.508, 12.8, 8.455], [5.423, 8.748, 13.372], [8.92, 2.577, 4.093], [10.018, 14.731, 6.742], [2.518, 5.831, 8.638], [5.496, 6.86, 7.929], [6.731, 2.877, 12.537]], "Te": [[7.538, 14.55, 6.792], [6.369, 2.943, 0.331], [12.625, 7.05, 2.401], [14.341, 3.782, 4.916], [3.307, 2.443, 3.818], [7.788, 6.505, 8.811], [11.787, 5.533, 9.529], [3.034, 0.973, 11.579], [5.867, 14.118, 14.283], [2.505, 3.248, 14.296], [1.535, 4.157, 10.359], [11.475, 11.728, 1.89], [9.992, 1.374, 13.967], [2.773, 6.627, 4.22], [3.886, 7.632, 9.759], [3.081, 9.673, 12.955], [2.582, 1.727, 7.702], [4.263, 13.819, 2.815], [3.043, 10.082, 2.889], [12.477, 6.266, 13.256], [6.511, 1.495, 8.785], [6.867, 0.435, 11.778], [4.308, 4.728, 7.251], [9.293, 10.405, 7.969], [1.486, 13.287, 14.588], [6.381, 6.889, 2.718], [13.959, 11.935, 3.905], [12.715, 12.937, 12.467], [5.032, 3.758, 10.943], [8.968, 12.391, 0.834], [5.053, 6.36, 14.072], [4.564, 12.866, 6.575], [13.763, 2.229, 12.153], [0.436, 6.394, 7.371], [14.785, 0.029, 2.841], [14.528, 13.747, 7.257], [1.2, 9.874, 6.569], [1.611, 12.35, 9.99], [12.061, 0.293, 0.665], [9.353, 8.224, 0.242], [8.638, 4.574, 12.383], [3.335, 10.87, 8.122], [5.602, 8.732, 6.265], [7.1, 3.797, 5.281], [12.607, 9.737, 5.228], [10.871, 2.107, 5.69], [7.869, 10.36, 3.662], [14.049, 9.439, 10.123], [1.279, 7.063, 0.439], [5.68, 12.065, 10.056], [8.673, 11.76, 11.799], [9.699, 7.124, 5.406]]}}, "structure_relaxed_by_dft": {"cubic_cell_side_angstrom": 14.903, "positions_angstrom": {"Ge": [[1.208, 1.249, 5.264], [14.235, 4.613, 9.038], [7.7, 5.536, 14.824], [0.343, 0.951, 8.879], [13.058, 2.266, 3.002], [12.476, 7.655, 11.12], [4.196, 14.596, 9.092], [3.713, 11.914, 11.712], [0.574, 4.601, 12.933], [6.541, 6.188, 11.36], [10.817, 9.031, 3.024], [1.612, 11.553, 4.605], [3.668, 12.024, 1.0], [12.055, 11.158, 14.32], [1.11, 4.59, 1.267], [9.187, 4.836, 6.858], [9.647, 10.706, 13.974], [2.557, 13.85, 4.938], [3.606, 13.858, 13.197], [11.437, 11.48, 6.871], [2.297, 0.73, 1.516], [0.872, 8.342, 2.965], [14.53, 1.487, 14.74], [1.573, 4.509, 3.687], [0.537, 0.183, 11.274]], "Se": [[13.779, 3.691, 0.939], [6.052, 10.203, 0.221], [14.046, 9.845, 14.409], [8.231, 0.715, 2.884], [6.814, 8.94, 11.6], [13.475, 2.489, 8.265], [10.577, 13.122, 5.35], [11.005, 14.411, 8.97], [10.313, 8.582, 11.481], [9.839, 3.775, 2.367]], "Si": [[7.487, 8.047, 4.645], [13.611, 7.72, 0.236], [7.352, 8.919, 1.56], [12.632, 11.456, 10.509], [10.424, 10.582, 10.377], [8.79, 2.129, 1.14], [12.613, 12.819, 8.529], [5.481, 8.823, 13.348], [8.975, 2.513, 4.13], [10.052, 14.749, 6.869], [2.516, 5.894, 8.65], [5.57, 6.839, 7.912], [6.746, 2.904, 12.561]], "Te": [[7.578, 14.475, 7.048], [6.465, 3.012, 0.3], [12.728, 7.042, 2.467], [14.311, 3.84, 4.898], [3.224, 2.511, 3.884], [7.866, 6.394, 8.776], [11.905, 5.498, 9.737], [3.102, 0.971, 11.585], [5.873, 14.213, 14.445], [2.568, 3.382, 14.378], [1.605, 4.172, 10.368], [11.415, 11.817, 1.928], [10.027, 1.278, 14.051], [2.603, 6.753, 4.321], [3.983, 7.642, 9.772], [3.106, 9.674, 12.94], [2.531, 1.75, 7.703], [4.22, 13.983, 2.86], [3.033, 10.172, 2.878], [12.526, 6.295, 13.385], [6.459, 1.457, 8.896], [6.845, 0.434, 11.91], [4.26, 4.774, 7.199], [9.489, 10.269, 8.064], [1.535, 13.353, 14.703], [6.365, 6.876, 2.655], [13.993, 11.835, 3.836], [12.925, 12.952, 12.576], [5.084, 3.767, 10.902], [8.901, 12.481, 0.84], [5.157, 6.4, 14.061], [4.491, 12.939, 6.523], [13.973, 2.394, 12.191], [0.346, 6.453, 7.484], [14.805, 0.031, 2.78], [14.56, 13.829, 7.294], [1.193, 10.043, 6.664], [1.683, 12.439, 10.063], [12.191, 0.288, 0.628], [9.399, 8.27, 0.192], [8.683, 4.558, 12.344], [3.442, 10.981, 8.202], [5.721, 8.761, 6.306], [7.19, 3.736, 5.387], [12.661, 9.75, 5.265], [10.91, 1.996, 5.739], [7.856, 10.342, 3.593], [14.166, 9.449, 10.191], [1.232, 7.157, 0.437], [5.693, 12.15, 10.068], [8.944, 11.99, 11.851], [9.73, 7.143, 5.283]]}}, "run_times": ["melt and quench on a learned NEP in LAMMPS, and an anneal on PET-MAD-S 1.6, 6 runs (100 atoms): 1,000 to 1,159 s each on 4 vCPUs (AMD EPYC).", "r²SCAN+rVV10 relaxation in VASP, 6 runs (100 atoms): 497 to 1,513 s each on 16 vCPUs (AMD EPYC).", "r²SCAN response to a field in VASP, 3 runs (100 atoms): 1,528 to 5,761 s each on 16 vCPUs (AMD EPYC, Intel Xeon).", "r²SCAN+rVV10 force constants in VASP, 3 runs (100 atoms): 631 to 788 s each on 16 vCPUs (AMD EPYC).", "r²SCAN+rVV10 elastic constants in VASP, 6 runs (100 atoms): 787 to 1,474 s each on 16 vCPUs (AMD EPYC).", "HSE06 levels in VASP, 4 runs (100 atoms): 188 to 246 s each on 16 vCPUs (AMD EPYC, Intel Xeon).", "r²SCAN optical spectrum in VASP, 4 runs (100 atoms): 702 to 1,082 s each on 16 vCPUs (AMD EPYC).", "r²SCAN response to a field in VASP, with no result: 158 s on 16 vCPUs (AMD EPYC)."]}